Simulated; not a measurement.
{"formula": "Ru2TiSn", "space_group": "P4/mmm", "property": "Bader charges", "method": {"name": "r²SCAN, with Bader's analysis of the density", "program": "our DFT code", "known_error": "In our tests on over 100 crystals, our DFT code's and VASP's mean charges of an element differed by 0.01 e in the median, and by about 0.3 e at most, in perchlorates, where our DFT code's match a calculation with all the electrons."}, "notes": ["A Bader charge is not an oxidation state: in a salt it's usually smaller, and in an alloy it also counts how the atoms share the space.", "Our own script averages the atoms' charges, and gives any maximum of the density on a bond between two like atoms of a non-metal or metalloid to those atoms.", "Electrons between the atoms, as in an electride, count as an atom's unless the density has a maximum there.", "The values leave out spin–orbit coupling."], "values": {"mean_charges_e": {"Ru": -0.99, "Ti": 1.49, "Sn": 0.49}, "mean_basin_volumes_Å3": {"Ru": 18.3, "Ti": 9.4, "Sn": 15.2}}, "structure": {"cell": {"a": 4.381, "c": 3.193}, "sites": [["Ru", "2e", 0, 0.5, 0.5], ["Ti", "1a", 0, 0, 0], ["Sn", "1c", 0.5, 0.5, 0]], "relaxed_in": "r²SCAN", "starting_structure": "a calculated one from the Open Quantum Materials Database"}, "ground_state": {"method": "r²SCAN", "program": "our DFT code", "energy_above_hull_meV_per_atom": 88, "magnetic_order": "none"}, "notes_on_the_results": {"notes": ["The remaining notes are on the crystal's structure and ground state.", "The crystal lies 88 meV per atom above another structure of this formula, one from the Materials Project in space group Fm-3m."]}, "run_times": {"this_property": ["Our DFT code, r²SCAN single point with Bader charges (4 atoms, 3,388 k-points): 18 s on 4 vCPUs (AMD EPYC)."]}}